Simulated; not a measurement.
{"formula": "LiCd3PS6", "space_group": "Cc", "property": "Bader charges", "method": {"name": "r²SCAN, with Bader's analysis of the density", "program": "our DFT code", "known_error": "In our tests on over 100 crystals, our DFT code's and VASP's mean charges of an element differed by 0.01 e in the median, and by about 0.3 e at most, in perchlorates, where our DFT code's match a calculation with all the electrons."}, "notes": ["Sites are numbered by element in the order of the structure's list, and are given only where an element's atoms differ by 0.05 e or more.", "A Bader charge is not an oxidation state: in a salt it's usually smaller, and in an alloy it also counts how the atoms share the space.", "Our own script averages the atoms' charges, and gives any maximum of the density on a bond between two like atoms of a non-metal or metalloid to those atoms.", "The remaining notes are on the crystal's structure and ground state.", "The gap in r²SCAN is typically 20 to 30% too narrow, by our tests."], "structure": {"cell": {"a": 12.332, "b": 6.985, "c": 12.388, "beta": 110.93}, "sites": [["Li", "4a", 0, 0.1831, 0], ["Cd", "4a", 0.1385, 0.4342, 0.3546], ["Cd", "4a", 0.2837, 0.0913, 0.8551], ["Cd", "4a", 0.3101, 0.3638, 0.1562], ["P", "4a", 0.0627, 0.2673, 0.5972], ["S", "4a", 0.0162, 0.0309, 0.6683], ["S", "4a", 0.1764, 0.2567, 0.9643], ["S", "4a", 0.2405, 0.2602, 0.65], ["S", "4a", 0.3142, 0.2583, 0.3493], ["S", "4a", 0.4943, 0.2665, 0.9195], ["S", "4a", 0.4979, 0.0117, 0.6402]], "relaxed_in": "r²SCAN", "starting_structure": "a calculated one from the Open Quantum Materials Database"}, "values": {"mean_charges_e": {"Li": 0.9, "Cd": 0.96, "P": 1.57, "S": -0.89}, "charges_of_unlike_sites_e": {"S1": -0.88, "S2": -0.99, "S3": -0.81, "S4": -0.99, "S5": -0.81, "S6": -0.87}, "mean_basin_volumes_Å3": {"Li": 3.8, "Cd": 19.5, "P": 10.0, "S": 29.5}}, "ground_state": {"method": "r²SCAN", "program": "our DFT code", "energy_above_hull_meV_per_atom": 0, "magnetic_order": "none"}, "run_times": {"this_property": ["Our DFT code, r²SCAN single point with Bader charges (22 atoms, 81 k-points): 10 s on 16 vCPUs (AMD EPYC)."]}}